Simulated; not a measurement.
{"formula": "KGa2VO6", "space_group": "C2/c", "property": "Bader charges", "method": {"name": "r²SCAN, with Bader's analysis of the density", "program": "our DFT code", "known_error": "In our tests on over 100 crystals, our DFT code's and VASP's mean charges of an element differed by 0.01 e in the median, and by about 0.3 e at most, in perchlorates, where our DFT code's match a calculation with all the electrons."}, "notes": ["Sites are numbered by element in the order of the structure's list, and are given only where an element's atoms differ by 0.05 e or more.", "A Bader charge is not an oxidation state: in a salt it's usually smaller, and in an alloy it also counts how the atoms share the space.", "Our own script averages the atoms' charges, and gives any maximum of the density on a bond between two like atoms of a non-metal or metalloid to those atoms.", "The remaining notes are on the crystal's structure and ground state.", "In a chromate or an alkali metal's vanadate, the gap in r²SCAN can be too wide, as four were by 15 to 23% in our tests."], "structure": {"cell": {"a": 8.92, "b": 11.518, "c": 6.122, "beta": 113.38}, "sites": [["K", "4e", 0, 0.1039, 0.25], ["Ga", "8f", 0.1257, 0.4262, 0.1535], ["V", "4e", 0, 0.8017, 0.25], ["O", "8f", 0.0801, 0.2769, 0.0056], ["O", "8f", 0.1205, 0.4494, 0.4552], ["O", "8f", 0.1425, 0.1052, 0.7254]], "relaxed_in": "r²SCAN", "starting_structure": "a calculated one from the Alexandria database"}, "values": {"mean_charges_e": {"K": 0.87, "Ga": 2.0, "V": 2.28, "O": -1.19}, "charges_of_unlike_sites_e": {"O1": -1.12, "O2": -1.33, "O3": -1.14}, "mean_basin_volumes_Å3": {"K": 19.3, "Ga": 8.2, "V": 7.7, "O": 16.5}}, "ground_state": {"method": "r²SCAN", "program": "our DFT code", "energy_above_hull_meV_per_atom": 59, "magnetic_order": "none"}, "run_times": {"this_property": ["Our DFT code, r²SCAN single point with Bader charges (20 atoms, 150 k-points): 18 s on 16 vCPUs (Intel Xeon)."]}}